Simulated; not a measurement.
{"series": "Ru(CH3CH(CH2)CH3)Cl(CO)3* → Ru(CH3C(CH2)CH3)Cl(CO)3* + H* (CH3CH(CH2)CH3 is isobutyl, C4H9), on the clean faces of conductors", "what_changes": "the face", "about": "These values are gathered from the members' own records, and the series may have further members that aren't given here. A pair of members is compared in the methods that have both. The methods disagree on it if two put it in opposite orders, each by more than any stated margin, and it's otherwise too close to tell if one is within that margin. Signs are counted likewise. A percentage is null where the mean size is within the margin. Agreement between methods doesn't show that they're right.", "quantities": [{"quantity": "the reaction's energy, in eV", "methods_and_checks": ["Plane-wave PAW DFT. rev-vdW-DF2 made the structures and vibrations, from starts that learned potentials proposed, and r²SCAN+rVV10, optB88-vdW and RPBE are single points on those structures. optB88-vdW is close kin to rev-vdW-DF2, so their agreement shows little, and RPBE has no dispersion, so it binds large fragments too weakly. A star marks what is adsorbed. Each fragment is alone in its cell on a clean face, where a film that grows is crowded and rough. Energies are electronic, with no zero-point energy unless they say so. Against 9 binding energies of H, O and small molecules on Ru, Rh and Ir, derived from measurements, the mean absolute error was 0.33 eV (29% of the mean size) in rev-vdW-DF2, 0.49 (43%) in r²SCAN+rVV10, 0.33 (29%) in optB88-vdW and 0.29 (25%) in RPBE. In rev-vdW-DF2, all of them were too strong. RPBE's error is mostly that of NH₃ and two alkanes, which it binds too weakly or not at all. In rev-vdW-DF2, 7 differences between them of over 0.2 eV (0.61 on average) were 25% off, and 100% had the right sign. So rev-vdW-DF2 missed our pass mark (0.2 eV and 25%, with differences under 50% off and 85% right in sign). Trends between faces are barely tested. No measured case had a halogen, a precursor or a large ligand, or was on Mo or a compound. In all 26 whole reactions that were checked against tabulated enthalpies (of metal halides, carbonyls and RuO₄), all four methods put the way from the gaseous precursor to the film too far uphill, by a mean 1.6 to 1.9 eV a molecule (47% to 57% of the mean size). Their spread doesn't show this error, and how it's shared among the steps is unknown."], "members": [{"member": "RuAl(100)", "rev-vdW-DF2": 0.31, "r²SCAN+rVV10": 0.55, "optB88-vdW": 0.22, "RPBE": 0.4}, {"member": "RuAl(110)", "note": "Ru(CH3CH(CH2)CH3)Cl(CO)3* has a ligand that touches its Ru only by another atom than the usual C, which is 2.55 Å away. Ru(CH3C(CH2)CH3)Cl(CO)3* has a ligand that touches its Ru only by another atom than the usual C, which is 2.60 Å away.", "rev-vdW-DF2": -0.53, "r²SCAN+rVV10": -0.65, "optB88-vdW": -0.49, "RPBE": -0.32}], "agreement": {"margin": 0.05, "all methods but RPBE": {"on_each_member's_sign": {"agree": 2, "disagree": 0}, "on_each_pair's_order": {"agree": 1, "disagree": 0}}, "all methods": {"on_each_member's_sign": {"agree": 2, "disagree": 0}, "on_each_pair's_order": {"agree": 1, "disagree": 0}}, "r²SCAN+rVV10 against rev-vdW-DF2": {"on_each_member's_sign": {"agree": 2, "disagree": 0}, "on_each_pair's_order": {"agree": 1, "disagree": 0}, "mean_difference": 0.06, "mean_absolute_difference_as_percent_of_the_mean_size": 42.9, "mean_absolute_difference_in_changes_between_members_as_percent_of_their_mean_size": 42.9}, "optB88-vdW against rev-vdW-DF2": {"on_each_member's_sign": {"agree": 2, "disagree": 0}, "on_each_pair's_order": {"agree": 1, "disagree": 0}, "mean_difference": -0.025, "mean_absolute_difference_as_percent_of_the_mean_size": 15.5, "mean_absolute_difference_in_changes_between_members_as_percent_of_their_mean_size": 15.5}, "RPBE against rev-vdW-DF2": {"on_each_member's_sign": {"agree": 2, "disagree": 0}, "on_each_pair's_order": {"agree": 1, "disagree": 0}, "mean_difference": 0.15, "mean_absolute_difference_as_percent_of_the_mean_size": 35.7, "mean_absolute_difference_in_changes_between_members_as_percent_of_their_mean_size": 14.3}}}, {"quantity": "the barrier, as the rise from the reactants to the highest of them, the top and the products, in eV", "methods_and_checks": ["Plane-wave PAW DFT. rev-vdW-DF2 made the structures and vibrations, from starts that learned potentials proposed, and r²SCAN+rVV10, optB88-vdW and RPBE are single points on those structures. optB88-vdW is close kin to rev-vdW-DF2, so their agreement shows little, and RPBE has no dispersion, so it binds large fragments too weakly. A star marks what is adsorbed. Each fragment is alone in its cell on a clean face, where a film that grows is crowded and rough. Energies are electronic, with no zero-point energy unless they say so. Against 15 barriers of small molecules on Ru, Rh, Ir and NiAl, derived from measurements (three are those of functionals that match molecular beams, one of them RPBE), the mean absolute error was 0.41 eV (46% of the mean size) in rev-vdW-DF2, 0.50 (55%) in r²SCAN+rVV10, 0.35 (39%) in optB88-vdW and 0.16 (18%) in RPBE. On average rev-vdW-DF2 put the 7 from the gas 0.56 eV (77%) too low, the 5 splittings on the surface 0.29 eV (31%) too low and the 3 recombinations 0.28 eV (22%) too high. In rev-vdW-DF2, 29 differences between them of over 0.2 eV (0.87 on average) were 58% off, and 86% had the right sign. So rev-vdW-DF2 missed our pass mark (0.2 eV and 25%, with differences under 50% off and 85% right in sign). RPBE met it. Trends between faces are barely tested. No measured case had a halogen, a precursor or a large ligand, or was on Mo or a silicide. In all 26 whole reactions that were checked against tabulated enthalpies (of metal halides, carbonyls and RuO₄), all four methods put the way from the gaseous precursor to the film too far uphill, by a mean 1.6 to 1.9 eV a molecule (47% to 57% of the mean size). Their spread doesn't show this error, and how it's shared among the steps is unknown."], "members": [{"member": "RuAl(100)", "note": "In DFT a rough band between a minimum of the reactants and one of the products showed no saddle above both, so the top is the highest minimum on it. ", "rev-vdW-DF2": 1.22, "r²SCAN+rVV10": 1.32, "optB88-vdW": 1.26, "RPBE": 1.39}, {"member": "RuAl(110)", "note": "Ru(CH3CH(CH2)CH3)Cl(CO)3* has a ligand that touches its Ru only by another atom than the usual C, which is 2.55 Å away. Ru(CH3C(CH2)CH3)Cl(CO)3* has a ligand that touches its Ru only by another atom than the usual C, which is 2.60 Å away.", "rev-vdW-DF2": 1.17, "r²SCAN+rVV10": 1.21, "optB88-vdW": 1.22, "RPBE": 1.64}], "agreement": {"margin": 0.05, "all methods but RPBE": {"on_each_member's_sign": {"agree": 2, "disagree": 0}, "on_each_pair's_order": {"agree": 0, "disagree": 0, "too_close_to_tell": 1}}, "all methods": {"on_each_member's_sign": {"agree": 2, "disagree": 0}, "on_each_pair's_order": {"agree": 0, "disagree": 1}}, "r²SCAN+rVV10 against rev-vdW-DF2": {"on_each_member's_sign": {"agree": 2, "disagree": 0}, "on_each_pair's_order": {"agree": 0, "disagree": 0, "too_close_to_tell": 1}, "mean_difference": 0.07, "mean_absolute_difference_as_percent_of_the_mean_size": 5.9, "mean_absolute_difference_in_changes_between_members_as_percent_of_their_mean_size": 120.0}, "optB88-vdW against rev-vdW-DF2": {"on_each_member's_sign": {"agree": 2, "disagree": 0}, "on_each_pair's_order": {"agree": 0, "disagree": 0, "too_close_to_tell": 1}, "mean_difference": 0.045, "mean_absolute_difference_as_percent_of_the_mean_size": 3.8, "mean_absolute_difference_in_changes_between_members_as_percent_of_their_mean_size": 20.0}, "RPBE against rev-vdW-DF2": {"on_each_member's_sign": {"agree": 2, "disagree": 0}, "on_each_pair's_order": {"agree": 0, "disagree": 0, "too_close_to_tell": 1}, "mean_difference": 0.32, "mean_absolute_difference_as_percent_of_the_mean_size": 26.8, "mean_absolute_difference_in_changes_between_members_as_percent_of_their_mean_size": 600.0}}}]}